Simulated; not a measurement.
{"formula": "LiRu2Ga3", "space_group": "Cmmm", "property": "plasma frequency and Fermi velocity", "method": {"name": "r²SCAN", "program": "The DFT code and BoltzTraP2 26.3.1", "known_error": "In our tests on 28 metals, its plasma frequencies missed the measured ones by 13% in the median and were mostly too high, most of all in the magnets Fe and FeSn, at 1.7 and 2.6 times the measured."}, "notes": ["BoltzTraP2 interpolated the bands from 432 irreducible k-points. The sums over the Fermi surface are at 300 K, without spin–orbit coupling. The plasma frequency is Drude's, unscreened. All electrons are taken to have one mean free path λ, which isn't calculated. Correlations that make electrons heavier are left out."], "structure": {"cell": {"a": 4.208, "b": 12.951, "c": 3.009}, "sites": [["Li", "2a", 0, 0, 0], ["Ru", "4i", 0, 0.3442, 0], ["Ga", "2c", 0.5, 0, 0.5], ["Ga", "4j", 0, 0.177, 0.5]], "relaxed_in": "r²SCAN", "starting_structure": "a calculated one from the Alexandria database"}, "values": {"plasma_frequency_eV": 4.43, "rms_fermi_velocity_1e5_m_per_s": 5.63, "resistivity_times_mean_free_path_1e-16_ohm_m2": 15.6, "lowest_plasma_frequency_eV": 3.64, "highest_plasma_frequency_eV": 4.78, "resistivity_times_mean_free_path_along_best_axis_1e-16_ohm_m2": 13.2, "resistivity_times_mean_free_path_along_worst_axis_1e-16_ohm_m2": 23.4}, "ground_state": {"method": "r²SCAN", "program": "dft", "energy_above_hull_meV_per_atom": 11, "magnetic_order": "none"}, "notes_on_the_results": {"notes": ["The plasma frequency is 4.78 eV along c, 4.77 along a and 3.64 along b, with a root mean square of 4.43. On their own k-mesh, these sums have 0.32 states per eV and atom at the Fermi level.", "The resistivity times λ is 13.2 × 10⁻¹⁶ Ω m² along c, 13.6 along a and 23.4 along b, with a harmonic mean of 15.6."]}, "run_times": {"this_property": ["r²SCAN single point with band energies, 2 runs (6 atoms, 560 k-points): 10 s (bands at 165 k-points) and 10 s (bands at 320 k-points) on 4 vCPUs (AMD EPYC).", "r²SCAN single point with band energies (6 atoms, 560 k-points, bands at 432 k-points): 4 s on 16 vCPUs (AMD EPYC).", "BoltzTraP2, band interpolation and Boltzmann transport, 2 runs (6 atoms, 4 bands): 9 s (432 irreducible k-points) and 10 s (165 irreducible k-points) on 4 vCPUs (AMD EPYC).", "Together these used 3.7 vCPU-minutes."]}}